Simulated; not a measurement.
{"formula": "Ba2CuTeO6", "space_group": "C2/m", "property": "the optical frequencies, with the atoms that move in each", "method": {"name": "lattice dynamics at Γ, starting from the crystal as relaxed in rev-vdW-DF2", "program": "VASP 6.6.1", "run_in": "rev-vdW-DF2", "as_run": ["VASP calculated the vibrations at Γ from displacements in rev-vdW-DF2, for the relaxed crystal, in its magnetic order and averaged over that order's domains."], "in_general": "The harmonic frequencies at the zone centre of the primitive cell are calculated in the ground state's own method and magnetic order, for a metal or an insulator. They leave out the longitudinal shift, anharmonicity and the rest of the zone, so they can't show that a crystal is stable. Against 15 or more crystals' measurements, r²SCAN's and HSE06's highest frequency was typically 2 or 3% off, more if soft. Our DFT code gives the force constants, or VASP the forces on displaced atoms, from which our own scripts take them. The scripts impose the crystal's symmetry and the acoustic sum rule, and find the modes."}, "notes": ["VASP calculated the vibrations at Γ from displacements in rev-vdW-DF2, for the relaxed crystal, in its magnetic order and averaged over that order's domains."], "structure": {"cell": {"a": 10.338, "b": 5.722, "c": 10.206, "beta": 107.36}, "sites": [["Ba", "4i", 0.1303, 0, 0.3832], ["Ba", "4i", 0.286, 0, 0.8531], ["Cu", "4i", 0.4048, 0, 0.2142], ["Te", "2a", 0, 0, 0], ["Te", "2d", 0, 0.5, 0.5], ["O", "4i", 0.1718, 0, 0.1433], ["O", "4i", 0.3606, 0, 0.5932], ["O", "8j", 0.0746, 0.2445, 0.9056], ["O", "8j", 0.1009, 0.2686, 0.6335]], "relaxed_in": "rev-vdW-DF2", "starting_structure": "a calculated one from the Open Quantum Materials Database"}, "values": {"lowest_optical_vibration_at_Γ_in_cm⁻¹": 51, "highest_vibration_at_Γ_without_the_longitudinal_shift_in_cm⁻¹": 638}, "notes_on_the_results": {"notes": ["Optical vibrations at Γ in cm⁻¹, each with the element that has the largest share of its kinetic energy: 51 (55% Ba), 58 (48% Ba), 65 (70% Ba), 74 (69% O), 85 (81% Ba), 90 (86% Ba), 93 (51% O), 93 (94% Ba), 102 (62% Ba), 105 (57% O), 115 (98% Ba), 119 (82% Ba), 122 (29% O), 127 (55% Cu), 127 (57% Ba), 131 (63% Cu), 140 (45% Ba), 143 (40% Te), 154 (76% O), 156 (54% O), 164 (90% O), 174 (62% O), 188 (71% Te), 204 (80% O), 226 (86% O), 228 (92% O), 237 (67% O), 247 (72% Cu), 248 (54% Cu), 252 (72% O), 279 (53% O), 299 (94% O), 305 (63% O), 317 (58% O), 321 (100% O), 326 (88% O), 336 (99% O), 338 (66% O), 362 (71% O), 366 (76% O), 370 (100% O), 372 (99% O), 383 (99% O), 410 (84% O), 448 (95% O), 535 (97% O), 543 (100% O), 550 (100% O), 553 (100% O), 555 (88% O), 563 (91% O), 573 (87% O), 592 (91% O), 597 (90% O), 629 (100% O), 635 (98% O), 638 (86% O). In a polar crystal these are the transverse frequencies.", "Each element's frequency in cm⁻¹, if one of its atoms moved in every primitive cell, all in step, with the other atoms held, as a root mean square over sites and directions: Ba 104, Cu 211, Te 284 and O 400. The root mean square of all the frequencies at Γ, with the three acoustic ones as zero, is 333 cm⁻¹."]}, "run_times": {"this_calculation": ["VASP, rev-vdW-DF2 forces in one displaced cell for Γ phonons, 66 runs (40 atoms, 72 k-points, spin-polarised): 45 min to 1.8 h each on 16 vCPUs, summing to 70 h."]}}